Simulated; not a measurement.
{"formula": "SrTa2O6", "space_group": "Pnma", "property": "relaxed structure and ground state", "method": {"name": "LDA", "program": "dft", "in_general": "The crystal is relaxed with density functional theory in a plane-wave PAW code, using LDA, the local density approximation, with spin. DFT starts from a learned potential's guess (PET-MAD or PET-OMat) where that lies near the starting structure, and from the starting structure too where the guess goes far. A few collinear magnetic orders are tried wherever a moment survives, and the relaxation keeps the starting symmetry unless such an order lowers it. All this is at 0 K, for perfectly ordered crystals, without zero-point energy, spin–orbit coupling, a Hubbard U or long-range dispersion forces.", "caveats": ["Its PAW files were made for PBE, and in tests two programs' LDA formation energies typically differed by 0.01 eV per atom, and by 0.02 in oxides."]}, "values": {"volume_Å3_per_atom": 12.68, "density_g_per_cm3": 7.94, "formation_energy_eV_per_atom": -3.366, "band_gap_eV": 3.41, "least_direct_gap_eV": 3.41, "magnetic_order": "none"}, "structure": {"cell": {"a": 10.945, "b": 7.552, "c": 5.52}, "sites": [["Sr", "4c", 0.0408, 0.25, 0.04], ["Ta", "8d", 0.142, 0.5043, 0.5382], ["O", "4c", 0.1465, 0.25, 0.4638], ["O", "4c", 0.3717, 0.25, 0.146], ["O", "8d", 0.0238, 0.5356, 0.2794], ["O", "8d", 0.2126, 0.0532, 0.8625]], "relaxed_in": "LDA", "starting_structure": "a measured one from the Crystallography Open Database", "before_relaxation": {"space_group": "Pnma", "cell": {"a": 11.013, "b": 7.632, "c": 5.621}, "sites": [["Sr", "4c", 0.0387, 0.25, 0.0377], ["Ta", "8d", 0.1426, 0.5042, 0.5362], ["O", "4c", 0.143, 0.25, 0.469], ["O", "4c", 0.371, 0.25, 0.141], ["O", "8d", 0.025, 0.533, 0.28], ["O", "8d", 0.215, 0.049, 0.859]]}}, "measured": ["Measured at an unlisted temperature: a = 11.013 Å, b = 7.632 Å and c = 5.621 Å (Zhurnal Neorganicheskoi Khimii 38, 1071, 1993; COD 1534928). The relaxed volume is 3.4% smaller. In the measured cell, the relaxed fractional coordinates put every atom within 0.05 Å of its measured place."], "notes_on_the_results": {"notes": ["Relaxed SrTa₂O₆: space group Pnma, 36 atoms in the primitive cell, 12.68 Å³ per atom, 7.94 g/cm³", "Neighbours: Sr has 8 O at 2.50 to 2.61 Å [1 more O at 3.38 Å]. Ta has 6 O at 1.90 to 2.10 Å [TaO₆ octahedron, uneven bonds, angles 78 to 100°]. O1 has 2 Ta at 1.96 Å (156° apart) and 1 Sr at 2.61 Å. O2 has 2 Ta at 1.95 Å (143° apart) and 1 Sr at 2.54 Å. O3 has 2 Ta at 1.94 and 2.10 Å (102° apart) and 2 Sr at 2.50 and 2.54 Å. O4 has 2 Ta at 1.90 and 2.00 Å (138° apart) and 1 Sr at 2.59 Å. The shortest Ta–Ta distance is 3.14 Å, Sr–Ta 3.53 Å and Sr–Sr 3.91 Å.", "Formation energy: −3.366 eV per atom, from fcc Sr (space group Fm-3m), bcc Ta (space group Im-3m) and O₂ molecules.", "Magnetism: no moments survive from a start with parallel spins.", "Band gap (LDA): 3.41 eV, direct, at Γ."]}, "run_times": {"this_calculation": ["The learned potential PET-MAD, first guess at the structure, which DFT may not use (36 atoms): 10 s on 4 vCPUs (AMD EPYC).", "LDA single point (36 atoms, 24 k-points, spin-polarised): 45 s on 4 vCPUs (AMD EPYC).", "LDA single point (36 atoms, 96 k-points): 8 s on 16 vCPUs (AMD EPYC).", "LDA relaxation (36 atoms, 24 k-points, 6 steps): 9 s on 16 vCPUs (AMD EPYC).", "LDA single point with band energies (36 atoms, 24 k-points, bands at 57 k-points): 12 s on 16 vCPUs (AMD EPYC).", "LDA single point with band energies (36 atoms, 24 k-points, bands at 4 k-points): 20 s on 4 vCPUs (AMD EPYC).", "Together these used 13 vCPU-minutes."]}}